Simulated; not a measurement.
{"title": "SiH₂Cl₂(g) → SiH₂Cl* + Cl*, at the two atoms of one dimer (bare Si and bare Si) on otherwise H-covered Si(001)-2×1, with one C atom just under the site", "sort": "dissociative adsorption", "process": "epitaxy on Si from the vapour, or its doping, pretreatment or contamination", "equation": "SiH₂Cl₂(g) → SiH₂Cl* + Cl*", "surface": "H-covered Si(001)-2×1, with one C atom just under the site: rows of dimers, eight to a cell. Each dangling bond bears H, except at the reacting site. The site is the two atoms of one dimer (Si and Si), which are bare. What it costs to uncover a site isn't counted. In the equation, * marks a group on the surface.", "molecules": ["dichlorosilane"], "series": [{"series": "dissociative adsorption, as a guest atom changes (reaction: SiH₂Cl₂(g) → SiH₂Cl* + Cl*; crystal: Si; face: (001)-2×1; cover of the other sites: H; at the two atoms of one dimer (bare Si and bare Si))", "what_changes": "a guest atom", "here": "with one C atom just under the site"}, {"series": "dissociative adsorption, as the reaction changes (crystal: Si; face: (001)-2×1; cover of the other sites: H; a guest atom: with one C atom just under the site; at the two atoms of one dimer (bare Si and bare Si))", "what_changes": "the reaction", "here": "SiH₂Cl₂(g) → SiH₂Cl* + Cl*"}], "method": {"slab": "The slab has 7 atomic layers, and was built at the bulk's r²SCAN+rVV10 lattice constants. Its lowest two layers are held, as is the underside's ending of H. The top's reconstruction and cover were chosen, and weren't tested against others. For this record DFT relaxed all but the 64 held atoms of the slab's 158 (Si₁₁₁CH₄₆), in a periodic cell of 15.37 by 15.37 Å at 90° (2.36 nm²) that is 27.5 Å high.", "dft": "Plane-wave PAW DFT in our DFT code, with a cutoff of 510 eV (around which the plane waves fade out), the single k-point (0.25, 0.25), Gaussian smearing of 0.02 eV and a dipole correction. Each gas is one molecule in a box, at the same cutoff. Structures were converged on r²SCAN+rVV10's own forces, to 0.03 eV/Å unless a doubt says otherwise, by our optimiser, in which a learned potential only chooses the next point. Each energy is then a single point with a search for lower electronic states, magnetic ones included. The values in HSE06-D3(BJ), rev-vdW-DF2 and RPBE are such single points on r²SCAN+rVV10's structures, and not those methods' own minima or saddles. RPBE has no dispersion term, so can put a state that dispersion binds, as it does a large adsorbed molecule, far too high.", "search": "Paths were searched with the potential PET-MAD (PET-MAD-S 1.6, learned from r²SCAN without spin), with D3(BJ) added. From 2 choices of reacting atoms it relaxed 112 poses with the bonds half made, tried to climb from 17 of them to saddles, and drove the bonds from 10 other starts, and found 6 paths, repeats included. 2 of the lowest paths were then tried in DFT. The record gives one that runs downhill from the gas if there is one, and otherwise the lowest, preferring those without side reactions. Each saddle has a negative curvature in DFT, and was followed down on both sides. A lower path, or another reaction altogether, may exist. Any barrier between the gas and the path's start wasn't searched for in DFT.", "clusters": "A value “on a cluster” is the slab's in HSE06-D3(BJ), plus the named method's less HSE06-D3(BJ)'s on CH16Cl2Si10, which is cut from each structure around the reacting atoms, with H on its 14 cut bonds. A gas is its own cluster. Those runs are our DFT code's, all-electron and scalar-relativistic, with the functionals in x2c-TZVPPall with added diffuse functions, and with no counterpoise correction. Whatever the cluster leaves out, such as most of a molecule's binding by dispersion, stays the hybrid's. As a test of the cut, the change from r²SCAN+rVV10 to HSE06-D3(BJ) in the reaction energy differs by 0.10 eV between cluster and slab, or 4% of that value.", "zero_point_terms": "They are harmonic, from the vibrations of 12 atoms at and around the reacting bonds, with all the others held. Each is for r²SCAN+rVV10's own states, and needn't suit a method whose value is between others.", "warnings": "The optimiser's points go through the program's interface for dynamics, which can warn of a trajectory's energy whenever the search jumps to an unrelated structure. A real change of electronic state at a given structure shows against its single point, and is then listed as a doubt."}, "known_errors": ["This sort of step missed our check against measurements. Against 3 measured activation energies of hydrides' and HCl's sticking on Si(001) and Ge(001), with zero-point terms added and the lowest of our mechanisms for each, r²SCAN+rVV10 was off by 0.33 eV on average (98% of their mean size), and too low in each. On the same structures the error was 0.26 eV (77%) in HSE06-D3(BJ), 0.21 eV (62%) in rev-vdW-DF2, 0.19 eV (57%) in RPBE. An apparent activation energy of sticking is only a rough measure of the saddle's energy from the gas.", "In 94 random steps of this kind, a second search with two to four times the tries found a path more than 0.1 eV lower, or one with no barrier, in 6, where barriers averaged 1.0 eV. Six slower ones hadn't ended, and neither search can find a mechanism that wasn't among its routes.", "On our structures, mostly of non-metals, VASP's single points repeated 133 of r²SCAN+rVV10's barriers to 0.008 eV on average (1% of their mean size), and 159 reaction energies to 0.012 eV (1%). A finer k-mesh moved such values by under 0.01 eV on average (under 1%), and by 0.17 eV at most.", "Energies are electronic ones, extrapolated to no smearing, with no zero-point, thermal or entropy terms and no spin–orbit coupling. They hold for this slab and coverage, and the slab's size wasn't varied for this case."], "reacting_bonds": {"site_and_mechanism": "SiH₂Cl goes to a surface Si atom and Cl to the other", "bonds_to_form": ["Si159–Si12", "Cl160–Si11"], "bonds_to_break": ["Si159–Cl160"]}, "outcome": "One saddle was found on the path.", "values": [{"quantity": "barrier", "definition": "The energy of the saddle less that of the path's start.", "eV": {"r²SCAN+rVV10": 0.05, "HSE06-D3(BJ)": 0.0, "rev-vdW-DF2": 0.07, "RPBE": 0.05, "ωB97M-V on a cluster": 0.09}, "agreement": "The slab's 3 methods with dispersion span 0.07 eV.", "zero_point_term_to_add_eV": {"r²SCAN+rVV10": -0.01}}, {"quantity": "saddle's energy from the gas", "definition": "The energy of the saddle less that of the reactants apart. It's negative where the saddle lies below the gas's level.", "eV": {"r²SCAN+rVV10": -0.39, "HSE06-D3(BJ)": -0.63, "rev-vdW-DF2": -0.37, "RPBE": 0.2, "ωB97M-V on a cluster": -0.51}, "agreement": "The slab's 3 methods with dispersion agree on the sign, and span 0.26 eV, or 67% of r²SCAN+rVV10's value. RPBE, without dispersion, has the opposite sign to r²SCAN+rVV10.", "zero_point_term_to_add_eV": {"r²SCAN+rVV10": 0.0}}, {"quantity": "reverse barrier", "definition": "The energy of the saddle less that of the path's end.", "eV": {"r²SCAN+rVV10": 2.11, "HSE06-D3(BJ)": 2.08, "rev-vdW-DF2": 1.95, "RPBE": 1.88, "ωB97M-V on a cluster": 2.08}, "agreement": "The slab's 3 methods with dispersion span 0.16 eV, or 8% of r²SCAN+rVV10's value.", "zero_point_term_to_add_eV": {"r²SCAN+rVV10": -0.02}}, {"quantity": "largest rise", "definition": "Each method's own largest rise from one state to a later one, between the reactants and the products, among the states that it calculated. In r²SCAN+rVV10 it's from the path's start to the saddle.", "eV": {"r²SCAN+rVV10": 0.05, "HSE06-D3(BJ)": 0.0, "rev-vdW-DF2": 0.07, "RPBE": 0.2, "ωB97M-V on a cluster": 0.09}, "agreement": "The slab's 3 methods with dispersion span 0.07 eV.", "zero_point_term_to_add_eV": {"r²SCAN+rVV10": -0.01}}, {"quantity": "adsorption energy", "definition": "The energy of the path's start less that of the reactants apart. It's negative where the gas binds, before it reacts. Only places near the reacting sites were searched.", "eV": {"r²SCAN+rVV10": -0.44, "HSE06-D3(BJ)": -0.63, "rev-vdW-DF2": -0.44, "RPBE": 0.15, "ωB97M-V on a cluster": -0.6}, "agreement": "The slab's 3 methods with dispersion agree on the sign, and span 0.19 eV, or 43% of r²SCAN+rVV10's value. RPBE, without dispersion, has the opposite sign to r²SCAN+rVV10.", "zero_point_term_to_add_eV": {"r²SCAN+rVV10": 0.01}}, {"quantity": "reaction energy", "definition": "The energy of the path's end less that of the reactants apart. It's negative where the step releases energy. The product is the minimum in which this path ends, and may not be the lowest.", "eV": {"r²SCAN+rVV10": -2.5, "HSE06-D3(BJ)": -2.71, "rev-vdW-DF2": -2.32, "RPBE": -1.67, "ωB97M-V on a cluster": -2.59}, "agreement": "The slab's 3 methods with dispersion agree on the sign, and span 0.39 eV, or 16% of r²SCAN+rVV10's value. RPBE, without dispersion, has the same sign as r²SCAN+rVV10.", "zero_point_term_to_add_eV": {"r²SCAN+rVV10": 0.02}}, {"quantity": "reaction energy to the lowest product found", "definition": "The same equation's energy, to the lowest product of a separate search over sites and conformers, which a learned potential proposed and DFT relaxed. No path to that product was calculated. This case's series take this value. Its route or site, before it relaxed: SiH₂Cl goes to a surface Si atom and Cl to the other. In it Si11 is bonded to C23, Cl160, Si27 and Si12; Si12 is bonded to Si159, Si24, Si28 and Si11; Si159 is bonded to H163, H162, Cl161 and Si12; Cl160 is bonded to Si11.", "eV": {"r²SCAN+rVV10": -2.56, "HSE06-D3(BJ)": -2.78, "rev-vdW-DF2": -2.38, "RPBE": -1.68}, "agreement": "The slab's 3 methods with dispersion agree on the sign, and span 0.40 eV, or 16% of r²SCAN+rVV10's value. RPBE, without dispersion, has the same sign as r²SCAN+rVV10."}], "rate_constants": {"about": "log₁₀ of rates in s⁻¹ over one saddle at one site, by harmonic transition-state theory. Each takes its method's energies, and r²SCAN+rVV10's quantum vibrations of the atoms that the zero-point terms cover, with those under 50 cm⁻¹ raised to that. The spread is that of the methods with dispersion. It isn't the whole error, since tunnelling, other paths, anharmonic motion and the other atoms' entropy are left out. None is given where a barrier is too low for the theory, or from a molecule that the method binds by under 3kT. They haven't been checked against measurements, and aren't rates of growth or etching.", "tables": [{"of": "From the gas over the saddle. It's for a free site and an ideal gas at 1 Torr, and holds while adsorbed molecules mostly desorb again. None is given where they would mostly fill the site.", "rates": [{"celsius": 400, "log10_per_second": {"r²SCAN+rVV10": 3.4, "HSE06-D3(BJ)": null, "rev-vdW-DF2": 3.3, "RPBE": -1.0, "ωB97M-V on a cluster": 4.3}}, {"celsius": 600, "log10_per_second": {"r²SCAN+rVV10": 2.9, "HSE06-D3(BJ)": 4.3, "rev-vdW-DF2": 2.8, "RPBE": -0.5, "ωB97M-V on a cluster": 3.7}, "spread_in_decades": 1.5}, {"celsius": 800, "log10_per_second": {"r²SCAN+rVV10": 2.7, "HSE06-D3(BJ)": 3.8, "rev-vdW-DF2": 2.6, "RPBE": -0.1, "ωB97M-V on a cluster": 3.3}, "spread_in_decades": 1.2}, {"celsius": 1000, "log10_per_second": {"r²SCAN+rVV10": 2.6, "HSE06-D3(BJ)": 3.5, "rev-vdW-DF2": 2.5, "RPBE": 0.2, "ωB97M-V on a cluster": 3.0}, "spread_in_decades": 1.0}]}, {"of": "From the path's start over the saddle. The molecule can desorb instead, so this doesn't rank gases by how readily they react.", "rates": [{"celsius": 400, "log10_per_second": {"r²SCAN+rVV10": 11.5, "HSE06-D3(BJ)": null, "rev-vdW-DF2": 11.4, "RPBE": null, "ωB97M-V on a cluster": 11.2}}, {"celsius": 600, "log10_per_second": {"r²SCAN+rVV10": 11.6, "HSE06-D3(BJ)": null, "rev-vdW-DF2": 11.5, "RPBE": null, "ωB97M-V on a cluster": 11.3}}, {"celsius": 800, "log10_per_second": {"r²SCAN+rVV10": 11.7, "HSE06-D3(BJ)": null, "rev-vdW-DF2": 11.5, "RPBE": null, "ωB97M-V on a cluster": 11.4}}, {"celsius": 1000, "log10_per_second": {"r²SCAN+rVV10": 11.7, "HSE06-D3(BJ)": null, "rev-vdW-DF2": 11.6, "RPBE": null, "ωB97M-V on a cluster": 11.5}}]}, {"of": "Backwards from the path's end over the saddle.", "rates": [{"celsius": 400, "log10_per_second": {"r²SCAN+rVV10": -3.4, "HSE06-D3(BJ)": -3.2, "rev-vdW-DF2": -2.2, "RPBE": -1.6, "ωB97M-V on a cluster": -3.2}, "spread_in_decades": 1.2}, {"celsius": 600, "log10_per_second": {"r²SCAN+rVV10": 0.3, "HSE06-D3(BJ)": 0.4, "rev-vdW-DF2": 1.2, "RPBE": 1.6, "ωB97M-V on a cluster": 0.4}, "spread_in_decades": 0.9}, {"celsius": 800, "log10_per_second": {"r²SCAN+rVV10": 2.5, "HSE06-D3(BJ)": 2.7, "rev-vdW-DF2": 3.3, "RPBE": 3.6, "ωB97M-V on a cluster": 2.7}, "spread_in_decades": 0.8}, {"celsius": 1000, "log10_per_second": {"r²SCAN+rVV10": 4.1, "HSE06-D3(BJ)": 4.2, "rev-vdW-DF2": 4.7, "RPBE": 5.0, "ωB97M-V on a cluster": 4.2}, "spread_in_decades": 0.6}]}]}, "states": {"about": "All of these are r²SCAN+rVV10's, unless a key names another method. An atom's number is its place in the cell, and a bonded neighbour is any atom within about 1.3 times the sum of the covalent radii, which at a saddle can be a mere contact. Energies count from the surface before the step, with any arriving gas far away. An imaginary wavenumber is from DFT's curvature along a direction that the optimiser's model gave, so its size is a lower limit. Stiff vibrations are the harmonic ones above 1300 cm⁻¹, of the atoms around the reacting bonds alone. Bader's charges are left out where their basins were doubtful, and on a slab with covalent bonds between like atoms, where their signs can mislead. Löwdin's are on another scale, and are too positive by the electrons that their orbitals miss, as their mean shows. A slab's gap and edges are those of the whole thin slab at its k-points, surface states and underside included, so they aren't the material's own. Those points omit Γ, so they can overstate even the slab's gap, and serve only to compare states. Where a molecule has no bound empty level, its LUMO is a state of its box. The dipole is the whole cell's, and is positive where its positive end is on top.", "in_order": [{"state": "the surface before the step", "is": "a minimum", "bonded_neighbours_Å": {"Si11": "C23 1.93, Si12 2.31, Si27 2.37", "Si12": "Si11 2.31, Si24 2.36, Si28 2.40"}, "loewdin_charges_e": {"Si11": 0.48, "Si12": -0.15, "mean of all atoms": 0.04}, "gap_eV": {"r²SCAN+rVV10": 1.13, "HSE06-D3(BJ)": 1.51}, "band_edges_from_the_vacuum_eV": {"r²SCAN+rVV10": {"highest_filled": -5.07, "lowest_empty": -3.95}, "HSE06-D3(BJ)": {"highest_filled": -5.25, "lowest_empty": -3.74}}, "dipole_e_Å": 0.13}, {"state": "the arriving gas", "is": "a molecule of SiH₂Cl₂", "lengths_Å": {"Si159–Cl160": 2.04}, "stiff_vibrations_per_cm": [2268, 2280], "bonded_neighbours_Å": {"Si159": "H162 1.47, H163 1.47, Cl160 2.04, Cl161 2.04", "Cl160": "Si159 2.04"}, "loewdin_charges_e": {"Si159": 0.97, "Cl160": -0.24, "mean of all atoms": 0.07}, "homo_lumo_gap_eV": {"r²SCAN+rVV10": 7.38, "HSE06-D3(BJ)": 8.03}}, {"state": "the path's start", "is": "a minimum", "energy_eV": -0.44, "lengths_Å": {"Si159–Si12": 3.6, "Cl160–Si11": 2.65, "Si159–Cl160": 2.1}, "stiff_vibrations_per_cm": [2289, 2323], "bonded_neighbours_Å": {"Si11": "C23 1.93, Si12 2.37, Si27 2.38, Cl160 2.65", "Si12": "Si24 2.36, Si11 2.37, Si28 2.41", "Si159": "H163 1.47, H162 1.47, Cl161 2.04, Cl160 2.10", "Cl160": "Si159 2.10, Si11 2.65"}, "loewdin_charges_e": {"Si11": 0.51, "Si12": -0.24, "Si159": 0.93, "Cl160": -0.14, "mean of all atoms": 0.04}, "gap_eV": {"r²SCAN+rVV10": 1.35, "HSE06-D3(BJ)": 1.75}, "dipole_e_Å": 0.33}, {"state": "the saddle", "is": "a saddle", "energy_eV": -0.39, "lengths_Å": {"Si159–Si12": 3.02, "Cl160–Si11": 2.39, "Si159–Cl160": 2.17}, "angles_deg": {"Cl160–Si159–Si12": 83, "Si159–Cl160–Si11": 102}, "imaginary_wavenumber_per_cm": 57, "stiff_vibrations_per_cm": [2273, 2323], "bonded_neighbours_Å": {"Si11": "C23 1.94, Si12 2.38, Si27 2.38, Cl160 2.39", "Si12": "Si24 2.36, Si11 2.38, Si28 2.40", "Si159": "H162 1.46, H163 1.47, Cl161 2.08, Cl160 2.17", "Cl160": "Si159 2.17, Si11 2.39"}, "loewdin_charges_e": {"Si11": 0.53, "Si12": -0.23, "Si159": 0.86, "Cl160": -0.08, "mean of all atoms": 0.04}, "gap_eV": {"r²SCAN+rVV10": 1.48, "HSE06-D3(BJ)": 1.9}, "dipole_e_Å": 0.12}, {"state": "the path's end", "is": "a minimum", "energy_eV": -2.5, "lengths_Å": {"Si159–Si12": 2.33, "Cl160–Si11": 2.09, "Si159–Cl160": 4.01}, "stiff_vibrations_per_cm": [2200, 2213], "bonded_neighbours_Å": {"Si11": "C23 1.95, Cl160 2.09, Si27 2.39, Si12 2.43", "Si12": "Si159 2.33, Si24 2.33, Si28 2.38, Si11 2.43", "Si159": "H163 1.48, H162 1.49, Cl161 2.06, Si12 2.33", "Cl160": "Si11 2.09"}, "loewdin_charges_e": {"Si11": 0.61, "Si12": -0.04, "Si159": 0.64, "Cl160": -0.24, "mean of all atoms": 0.04}, "gap_eV": {"r²SCAN+rVV10": 1.82, "HSE06-D3(BJ)": 2.28}, "dipole_e_Å": -0.02}]}, "structures": {"about": "Positions in Å of the reacting groups and the atoms that hold them, with the vacuum along +z. The slab is periodic in its plane, so two bonded atoms may be printed a cell apart. The minima and saddles are r²SCAN+rVV10's.", "the path's start": "Si11 8.53 7.40 14.31; Si12 10.74 7.60 15.15; C23 7.92 5.76 13.49; Si24 11.38 5.83 13.72; Si27 7.75 9.56 13.68; Si28 11.34 9.50 13.80; Si159 8.61 7.01 17.98; Cl160 7.10 7.26 16.54; Cl161 7.61 6.60 19.71; H162 9.41 5.85 17.59; H163 9.30 8.29 18.11", "the saddle": "Si11 8.48 7.40 14.37; Si12 10.73 7.61 15.10; C23 7.91 5.76 13.50; Si24 11.39 5.81 13.72; Si27 7.74 9.56 13.68; Si28 11.36 9.52 13.79; Si159 9.37 7.46 17.79; Cl160 7.58 7.27 16.58; Cl161 8.39 7.37 19.63; H162 10.17 6.23 17.78; H163 9.88 8.84 17.76", "the path's end": "Si11 8.25 7.37 14.57; Si12 10.65 7.62 14.90; C23 7.89 5.77 13.51; Si24 11.40 5.75 13.71; Si27 7.75 9.53 13.68; Si28 11.36 9.58 13.75; Si159 11.13 7.89 17.16; Cl160 7.25 7.22 16.40; Cl161 10.62 6.22 18.28; H162 12.58 8.14 17.36; H163 10.36 9.04 17.69"}, "run_times": ["relaxations with the learned potential PET-MAD and D3(BJ) (158 atoms): 66 s on 8 vCPUs (AMD EPYC).", "search for the step's paths with the learned potential PET-MAD and D3(BJ) (163 atoms): 2,867 s on 16 vCPUs (Intel Xeon).", "r²SCAN+rVV10 relaxation in our DFT code, with the learned potential PET-MAD choosing the steps, 7 runs (158 to 163 atoms): 55 to 158 s each on 16 vCPUs (AMD EPYC).", "r²SCAN+rVV10 single point in our DFT code, with a search for lower electronic states, 10 runs (158 to 163 atoms): 96 to 231 s each on 16 vCPUs (AMD EPYC, AMD EPYC 9755).", "r²SCAN+rVV10 relaxation of a molecule in our DFT code, with the learned potential PET-MAD choosing the steps (5 atoms): 17 s on 8 vCPUs (AMD EPYC).", "r²SCAN+rVV10 single point of a molecule in our DFT code, with a search for lower electronic states (5 atoms): 21 s on 8 vCPUs (AMD EPYC).", "r²SCAN+rVV10 search for saddles and their ends in our DFT code, with the learned potential PET-MAD choosing the steps (163 atoms): 826 s on 16 vCPUs (AMD EPYC).", "search for the lowest product with the learned potential PET-MAD and D3(BJ) (163 atoms): 262 s on 16 vCPUs (Intel Xeon).", "rev-vdW-DF2 single point in our DFT code, with a search for lower electronic states, 2 runs (158 to 163 atoms): 83 to 213 s each on 16 vCPUs (AMD EPYC, AMD EPYC 9755).", "RPBE single point in our DFT code, with a search for lower electronic states, 2 runs (158 to 163 atoms): 53 to 165 s each on 16 vCPUs (AMD EPYC, AMD EPYC 9755).", "HSE06-D3(BJ) single point in our DFT code, with a search for lower electronic states (163 atoms): 22 s on one H100.", "ωB97M-V single point in our DFT code, with a search for lower electronic states (163 atoms): 79 s on one H100.", "rev-vdW-DF2 single point of a molecule in our DFT code, with a search for lower electronic states (5 atoms): 11 s on 8 vCPUs (AMD EPYC).", "RPBE single point of a molecule in our DFT code, with a search for lower electronic states (5 atoms): 7 s on 8 vCPUs (AMD EPYC).", "HSE06-D3(BJ) single point of a molecule in our DFT code, with a search for lower electronic states (5 atoms): 16 s on 8 vCPUs (AMD EPYC).", "HSE06-D3(BJ) single point in our DFT code, with a search for lower electronic states (158 atoms): 27 s on one H200.", "rev-vdW-DF2 single points on 3 structures in our DFT code, with a search for lower electronic states (163 atoms): 218 s on 16 vCPUs (AMD EPYC).", "RPBE single points on 3 structures in our DFT code, with a search for lower electronic states (163 atoms): 152 s on 16 vCPUs (AMD EPYC).", "HSE06-D3(BJ) single points on 3 structures in our DFT code, with a search for lower electronic states (163 atoms): 64 s on one H200.", "r²SCAN+rVV10 force constants by finite differences in our DFT code, 4 runs (158 to 163 atoms): 424 to 1,123 s each on 16 vCPUs (AMD EPYC).", "r²SCAN+rVV10 force constants by finite differences in our DFT code (5 atoms): 58 s on 8 vCPUs (AMD EPYC).", "single points of a molecule or a capped cluster in HSE06-D3(BJ), ωB97M-V, r²SCAN+rVV10, in a triple-zeta basis, in our DFT code, 5 runs (5 to 29 atoms): 3 to 48 s each on 8 vCPUs (AMD EPYC)."]}